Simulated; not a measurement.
{"material": "A free film of polar orthorhombic (Pca2₁) HfO2 with (011) faces, 4 layers of cations thick, at its crystal's own lattice, with 3 × (H2O taken up) on each face of the cell, with 1 × (H⁺ taken off on the polarisation's positive face and H⁺ added on its negative one) in the cell", "series": ["A free film of polar orthorhombic (Pca2₁) HfO2 with (011) faces, at its crystal's own lattice, with 3 × (H2O taken up) on each face of the cell, with 1 × (H⁺ taken off on the polarisation's positive face and H⁺ added on its negative one) in the cell. What changes is the thickness.", "A free film of a compound in the phase polar orthorhombic (Pca2₁) with (011) faces, 4 layers of cations thick, at its crystal's own lattice, with 3 × (H2O taken up) on each face of the cell, with 1 × (H⁺ taken off on the polarisation's positive face and H⁺ added on its negative one) in the cell. What changes is the compound."], "method": "Plane-wave PAW DFT in VASP 6.6.1, with static nuclei and a 600 eV cutoff, on a neutral periodic film of Hf8O22H12 with 14 Å of vacuum and a dipole correction. It was cut from the crystal's r²SCAN+rVV10 structure (indexed on a cell of 5.225, 5.015 and 5.038 Å at 90.0°, 90.0° and 90.0°), with a face of 5.225 × 7.108 Å at 90.0°. Energies are on a 2×1 k-mesh that is shifted off Γ. Levels are on a 2×2 one with Γ, which can miss a band's edge, and so are HSE06's energies, as differences from r²SCAN+rVV10's. One-shot HSE06 is HSE06's energy and levels on r²SCAN+rVV10's orbitals, without self-consistency. There is no vibrational energy, substrate or electrode. The learned potential PET-MAD, with an electrostatic term of ours, relaxed 1422 arrangements of a face on 1 cut of the crystal, with the inside held, and then 48 whole films. It also relaxed 7 starts made from the forms that like films take at another thickness or strain, in a smaller cell or in a like compound. With steps from PET-MAD, r²SCAN+rVV10 relaxed 6 structures, and this is the lowest that keeps the phase. The others ended +0.01, +0.02, +0.12, +0.13 and +0.15 eV from it. No larger cell was searched, and no other phase unless this film or a like one fell into it. Every atom was free, with no symmetry. The other functionals' values are single points on that structure and on its crystal's. By our own marks, a film keeps its phase if at most a twentieth of its middle layers' bonds break, as few are new, and as vectors they lie within 0.35 Å of the crystal's on average. A bond that moves by over 1.2 Å counts as broken.", "known_errors": ["We have no measured energy for this sort of ending.", "The crystals' ionisation energies in HSE06, one-shot or self-consistent, against 9 from photoemission on oxides and GaN: 7% off on average (our mark is 10%), and 3 are too large in size; the changes between them are 71% off (mark 50%), and 24 of 27 go the right way. This missed our marks.", "A search with twice the effort, from another seed, found a lower form, by over 0.02 J/m², in 3 of 34 films with an ending or moved ions that keep their phase. The largest gain was 0.09 J/m², or 8% of their mean surface energy.", "The records give the forms so found, but a film with no such start may have missed as much.", "With hydrogen on the faces, the levels depend on which of several nearly tied arrangements is lowest. In 33 of our first 94 watered films with several forms, those within 0.1 eV of each other differed by over 0.5 eV in the vacuum's step, and by up to 1.9 eV, or 30% of an ionisation energy.", "In PBEsol, Quantum ESPRESSO's energies for each area differ from VASP's by 1.1% on average, in 82 of our bare films.", "On average over the 348 of our bare HfO2 films that had both, one-shot HSE06 differs from self-consistent HSE06 by 0.3% in the energy for each area, +0.05 eV (+0.6%) in the ionisation energy and +0.13 eV (+2.5%) in the gap.", "Another code, our DFT code, with its own PAW files, puts the polar, antipolar and tetragonal crystals' r²SCAN+rVV10 energies over the monoclinic's within 2.1 meV per cation of VASP's, and within 3.5%."], "doubts": ["Some of these results are doubtful; see the notes after them."], "thickness_at_the_crystal's_density_nm": 0.71, "r²SCAN+rVV10_phase": "Of the 31 bonds that its middle has as cut, it has broken 0, and it has made 0 new. As vectors they lie 0.12 Å from the crystal's. The coordination there is 6.8. So it keeps its phase.", "energies": {"about": "The film's energy over that of its crystal and the gases, for the area of its two faces, so it's their mean. The cell takes up 6 H2O, as free molecules at 0 K.", "surface_energy_J_per_m2": {"r²SCAN+rVV10": -0.106, "r²SCAN": -0.169, "PBEsol": -0.256, "LDA": -0.524, "one-shot HSE06": -0.083, "HSE06": -0.091}, "the_compound's_usual_phase": "monoclinic (P2₁/c)", "the_film's_energy_over_that_phase's_crystal_and_the_gases_meV_per_cation": {"r²SCAN+rVV10": -16.6, "r²SCAN": -36.0, "PBEsol": -88.3, "LDA": -255.4, "one-shot HSE06": 23.5, "HSE06": 19.7}, "its_own_crystal's_part_of_that_meV_per_cation": {"r²SCAN+rVV10": 44.8, "r²SCAN": 61.7, "PBEsol": 60.0, "LDA": 48.6, "one-shot HSE06": 71.9, "HSE06": 72.4}, "coverage": "8.08 × (H2O taken up) per nm²", "energy_of_the_change_from_the_bare_film_eV": {"for": "the whole cell", "r²SCAN+rVV10": -10.344, "r²SCAN": -9.45, "PBEsol": -9.285, "LDA": -11.693, "one-shot HSE06": -8.354, "HSE06": -8.36, "methods_agree_on_the_sign": "yes"}}, "r²SCAN+rVV10_stress": {"about": "The film's stress beyond its crystal's, as the mean of its two faces. It's positive where a face would shrink, and x is along the cell's first axis.", "surface_stress_N_per_m": {"xx": -0.9, "yy": 0.95, "xy": 0.03}}, "r²SCAN+rVV10_polarisation": {"the_crystal's_bound_charge_by_formal_charges": "0.91 e on each face of the cell (39 μC/cm²), positive on the bottom", "opposite_charge_of_the_moved_ions_e": 1, "cations'_mean_shift_against_the_anions_along_x_y_and_the_normal_A": {"in_the_crystal": [0.0, 0.204, -0.203], "in_the_film's_middle": [-0.004, 0.227, -0.222]}, "about_that_shift": "The film's is the crystal's, plus the mean change in each middle cation's offset from the centre of the 8 anions that are its nearest in the unstrained crystal.", "that_shift_in_the_middle_along_the_crystal's_as_percent_of_it": 110}, "levels_eV": {"the_top's_vacuum_over_the_bottom's": {"r²SCAN+rVV10": 0.14, "r²SCAN": 0.14, "PBEsol": 0.18, "LDA": 0.22, "HSE06": 0.09}, "about_the_edges": "Against the vacuum beside each face. The film's own edges are its last filled and first empty levels, wherever in the film they lie. The crystal's edges are those of the bulk, placed by the mean potential at the middle layers' cations, so they leave out surface states and confinement.", "the_film's_own_edges": {"r²SCAN+rVV10": {"top": {"ionisation_energy": 6.68, "electron_affinity": 1.68}, "bottom": {"ionisation_energy": 6.54, "electron_affinity": 1.54}, "gap": 5.0}, "one-shot HSE06": {"top": {"ionisation_energy": 7.45, "electron_affinity": 1.18}, "bottom": {"ionisation_energy": 7.31, "electron_affinity": 1.04}, "gap": 6.27}, "HSE06": {"top": {"ionisation_energy": 7.41, "electron_affinity": 1.25}, "bottom": {"ionisation_energy": 7.33, "electron_affinity": 1.16}, "gap": 6.16}}, "the_crystal's_edges": {"r²SCAN+rVV10": {"top": {"ionisation_energy": 6.75, "electron_affinity": 1.74}, "bottom": {"ionisation_energy": 6.62, "electron_affinity": 1.61}, "gap": 5.01}, "one-shot HSE06": {"top": {"ionisation_energy": 7.51, "electron_affinity": 1.23}, "bottom": {"ionisation_energy": 7.37, "electron_affinity": 1.1}, "gap": 6.27}, "HSE06": {"top": {"ionisation_energy": 7.49, "electron_affinity": 1.31}, "bottom": {"ionisation_energy": 7.4, "electron_affinity": 1.22}, "gap": 6.18}}, "change_in_the_crystal's_ionisation_energy_from_the_bare_film_as_the_faces'_mean": {"r²SCAN+rVV10": 0.05, "one-shot HSE06": 0.05, "HSE06": 0.09, "methods_agree_on_the_sign": "too close to tell"}}, "r²SCAN+rVV10_structure": {"about": "Coordinations are Hoppe's effective ones, with their weighted bond lengths. An anion's charge is Bader's, with its hydrogens'. A face's anions are those down to 1.2 Å under its outer layer of cations.", "space_group_within_0.05_A": "P1", "its_cut_leaves_two_like_faces": false, "the_crystal": {"coordination": 6.8, "bond_A": 2.131, "bader_charge_e": 2.66, "anions": ["4 O on 3 cations at 2.10 Å, -1.32 e", "4 O on 4 cations at 2.17 Å, -1.34 e"]}, "layers_of_cations_from_the_top": {"coordination": [6.3, 6.7, 6.9, 6.4], "bond_A": [2.11, 2.129, 2.142, 2.105], "bader_charge_e": [2.65, 2.66, 2.67, 2.66]}, "spacings_between_them_A": [1.682, 1.846, 1.663], "their_changes_from_the_crystal's_percent": [-5.4, 3.9, -6.4], "each_face's_anions_and_any_foreign_ones_inside": {"top": ["3 O on 3 cations at 2.09 Å, -1.31 e", "1 OH on 1 cation at 2.08 Å, -0.67 e", "2 OH on 2 cations at 2.20 Å, -0.71 e", "1 OH2 on 0 cations, +0.00 e", "1 OH2 on 1 cation at 2.24 Å, +0.02 e"], "bottom": ["3 O on 3 cations at 2.10 Å, -1.31 e", "2 OH on 1 cation at 2.06 Å, -0.68 e", "1 OH on 2 cations at 2.15 Å, -0.69 e", "1 OH2 on 1 cation at 2.15 Å, +0.01 e"]}, "cell_A": [[5.225, 0.0, 0.0], [0.0, 7.108, 0.0], [0.0, 0.0, 24.5]], "fractional_positions": {"H": "0.4626 0.6284 0.7152; 0.8871 0.3585 0.7052; 0.5905 0.1100 0.7048; 0.7630 0.6035 0.7039; 0.0798 0.4882 0.6762; 0.8225 0.0001 0.6446; 0.1717 0.9424 0.6336; 0.5285 0.6327 0.3689; 0.4444 0.0842 0.3424; 0.6559 0.8944 0.3305; 0.9033 0.7599 0.3153; 0.9570 0.4686 0.2848", "O": "0.9905 0.4738 0.7113; 0.6028 0.6835 0.6952; 0.6681 0.2015 0.6810; 0.3567 0.9654 0.6359; 0.2708 0.5024 0.6184; 0.8597 0.9031 0.6172; 0.7427 0.4640 0.6019; 0.1255 0.2147 0.5662; 0.2334 0.7632 0.5448; 0.6268 0.1427 0.5408; 0.7385 0.7267 0.5324; 0.3638 0.4709 0.4934; 0.8667 0.3959 0.4758; 0.2549 0.0194 0.4706; 0.7535 0.9657 0.4556; 0.1345 0.7254 0.4192; 0.6173 0.6061 0.4026; 0.2583 0.2712 0.3972; 0.7715 0.2256 0.3852; 0.3727 0.9596 0.3476; 0.8475 0.8901 0.3263; 0.9912 0.5448 0.3162", "Hf": "0.4714 0.2491 0.6087; 0.5319 0.7144 0.6056; 0.0298 0.4950 0.5455; 0.9588 0.9863 0.5314; 0.4551 0.7523 0.4694; 0.5406 0.2390 0.4569; 0.9899 0.4711 0.3964; 0.0482 0.0145 0.3941"}}, "notes_on_the_results": {"doubts": ["The bare film that its change counts from is only metastable, 0.54 J/m² over one that has left the phase, in r²SCAN+rVV10.", "Some of its molecules are on no cation, and can turn at little cost, so its levels and the vacuum's step are those of just one of many nearly tied arrangements."]}, "run_times": ["a crystal's r²SCAN+rVV10 relaxation in VASP, with steps from PET-MAD, 6 runs (12 atoms): 264 to 519 s each on 8 vCPUs (AMD EPYC).", "a search of the faces with the learned potential PET-MAD, 5 runs (24 to 42 atoms): 241 to 799 s each on 16 vCPUs (AMD EPYC, Intel Xeon).", "a film's r²SCAN+rVV10 relaxation in VASP, with steps from PET-MAD, 6 runs (42 atoms): 235 to 584 s each on 16 vCPUs (AMD EPYC, Intel Xeon).", "relaxations with the learned potential PET-MAD, 4 runs (24 to 42 atoms): 41 to 58 s each on 8 vCPUs (AMD EPYC, Intel Xeon).", "a film's single points in VASP, in r²SCAN+rVV10, r²SCAN, PBEsol and the LDA, with Bader's charges by critic2 (42 atoms): 471 s on 16 vCPUs (AMD EPYC).", "a film's one-shot HSE06 single point in VASP, after one in r²SCAN+rVV10, 2 runs (24 to 42 atoms): 152 to 333 s each on 16 vCPUs (AMD EPYC).", "a film's HSE06 single point in VASP, after one in r²SCAN+rVV10 (42 atoms): 1,235 s on 32 vCPUs (Intel Xeon).", "a crystal's single points in VASP, in r²SCAN+rVV10, r²SCAN, PBEsol and the LDA, with Bader's charges by critic2, 2 runs (12 atoms): 138 to 257 s each on 8 vCPUs (AMD EPYC, Intel Xeon).", "a crystal's one-shot HSE06 single point in VASP, after one in r²SCAN+rVV10, 3 runs (12 atoms): 124 to 135 s each on 8 vCPUs (AMD EPYC, Intel Xeon).", "a crystal's HSE06 single point in VASP, after one in r²SCAN+rVV10, 3 runs (12 atoms): 583 to 711 s each on 32 vCPUs (AMD EPYC).", "a crystal's r²SCAN+rVV10 relaxation in VASP, with steps from PET-MAD, 3 runs (12 to 24 atoms): 415 to 482 s each on 16 vCPUs (AMD EPYC).", "a crystal's single points in VASP, in r²SCAN+rVV10, r²SCAN, PBEsol and the LDA, with Bader's charges by critic2 (12 atoms): 176 s on 16 vCPUs (AMD EPYC).", "a film's r²SCAN+rVV10 relaxation in VASP, with steps from PET-MAD, 3 runs (24 atoms): 433 to 2,059 s each on 8 vCPUs (AMD EPYC, Intel Xeon).", "a film's single points in VASP, in r²SCAN+rVV10, r²SCAN, PBEsol and the LDA, with Bader's charges by critic2 (24 atoms): 328 s on 8 vCPUs (AMD EPYC).", "a film's HSE06 single point in VASP, after one in r²SCAN+rVV10 (24 atoms): 793 s on 16 vCPUs (AMD EPYC).", "a molecule's r²SCAN+rVV10 relaxation in VASP, and its single points in the other functionals (3 atoms): 457 s on 16 vCPUs (AMD EPYC)."]}